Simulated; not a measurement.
{"material": "amorphous Si₆₃Ba₃₇ oxynitride with 51% N", "nominal_atomic_percent": {"Ba": 16.1, "N": 28.81, "O": 27.68, "Si": 27.41}, "how_its_cells_were_made": "The learned potential PET-MAD-S 1.6 cooled 6 melts of about 100 atoms (starting temperature 3600 to 4300 K) at 80 to 94 K/ps, with its pressure corrected to DFT's, to 45% of their starting temperature, and then to 300 K in a few ps. VASP, in r²SCAN+rVV10 without spin, then relaxed each glass's atoms and volume at 0 K. Springs kept the hot anions from pairing. So fast a quench leaves more disorder than a real glass has, and the composition may really crystallise or unmix.", "cells": 6, "density": {"method": "The volume that VASP's r²SCAN+rVV10 gave after the learned potential's quench.", "known_error": "It was 4% from the measured density (root mean square) in 45 oxide glasses and dense films.", "g_per_cm3": 4.09}, "thermal_conductivity": {"method": "Calculated by the harmonic theory of Allen and Feldman, in r²SCAN+rVV10 without spin, by our plane-wave PAW DFT code. That relaxed each cell's atoms again at its volume, to 0.003 eV/Å, and found its force constants by perturbation theory, at 500 eV and Γ. They were interpolated to 4×4×4 wavevectors, with the long-ranged forces of the Born charges. A mode's diffusivity sums its couplings to the others by the heat flux, and we gave that sum's delta function a Gaussian's standard deviation of 1.3 to 1.4 meV, which is four spacings of the lower half of the modes. The modes have Bose–Einstein statistics, and the structure is frozen at every temperature. Anharmonicity, the long free paths of sound waves, any electrons' heat and a film's interfaces are left out.", "known_error": "It usually reads low, and it failed its check on films. For about 55 bulk oxide glasses at room temperature, it gave a median 0.8 of the measured value, and 0.65 to 1.1 for eight in ten. About a quarter of those were measured as diffusivities, which we multiplied by our own heat capacities. For 19 oxide and nitride films the median was 0.8 too, but that range was 0.5 to 1.6, and it predicted the changes between one laboratory's films no better than assuming none. In–Zn and In–Ga–Zn oxides read 0.45 to 0.75, and no oxide of Hf or Zr could be checked. Other temperatures are nearly unchecked, and the cold values can be much lower still, as Si₃N₄'s was at 100 K.", "numerical_tests": "In tests on three to fourteen oxide cells each, other k-points, a higher cutoff or HSE06 moved the value at 300 K by under 2%. Twice the atoms moved Al₂O₃'s by 2%, and SiO₂'s by −1 ± 8%. VASP's force constants, with our own sum, agreed within 3% in two cells.", "at_300_k_w_per_m_k": 0.561, "its_standard_error_over_the_cells": 0.01, "by_cell_at_300_k_w_per_m_k": {"1": 0.603, "2": 0.569, "3": 0.51, "4": 0.588, "5": 0.531, "6": 0.566}, "thermal_diffusivity_at_300_k_mm2_per_s": 0.317, "by_temperature_w_per_m_k": {"100 K": 0.291, "150 K": 0.392, "200 K": 0.466, "250 K": 0.52, "300 K": 0.561, "400 K": 0.616, "500 K": 0.65, "600 K": 0.672}}, "minimum_thermal_conductivity": {"method": "Cahill and Pohl's formula, for comparison, with the speeds of sound from Voigt's averages of VASP's r²SCAN+rVV10 elastic constants. For those a learned potential proposed how the ions follow a strain.", "known_error": "For about 75 oxides and nitrides, the value at 300 K was a median 1.0 times the measured one, and 0.7 to 1.6 for eight in ten. Such cells' Young's moduli average about a fifth under the measured ones, so the speeds are probably a tenth low.", "longitudinal_and_transverse_speeds_km_per_s": [5.05, 2.71], "at_300_k_w_per_m_k": 0.85, "at_high_temperature_w_per_m_k": 0.94}, "thermodynamics": {"method": "Our harmonic sums over the same r²SCAN+rVV10 modes of our DFT code, at constant volume.", "known_error": "They weren't checked against measurements. They leave out anharmonicity, expansion, the glass transition and the configurational entropy.", "heat_capacity_j_per_g_k": {"100 K": 0.188, "150 K": 0.267, "200 K": 0.334, "250 K": 0.388, "300 K": 0.433, "400 K": 0.499, "500 K": 0.542, "600 K": 0.57}, "vibrational_entropy_at_300_k_j_per_k_and_mole_of_atoms": 18.6, "zero_point_energy_mev_per_atom": 87.0}, "vibrations": {"method": "Our sums over the same harmonic r²SCAN+rVV10 modes and Allen–Feldman diffusivities of our DFT code, with the cells pooled. A participation ratio is 1 where all atoms share a mode's energy equally.", "known_error": "They weren't checked against measurements. In four cells of various glasses, VASP's wavenumbers agreed within about 5 cm⁻¹ (root mean square). So small a cell describes the lowest band poorly, and overstates a localised mode's participation ratio.", "columns": ["per cent of the modes", "their mean diffusivity in mm²/s", "per cent of the conductivity at 300 K", "their mean participation ratio at Γ", "per cent of the infrared intensity at Γ, by the Born charges of every cell"], "by_wavenumber_per_cm": {"0 to 100": [13.0, 0.425, 26.1, 0.13, 1.4], "100 to 200": [13.6, 0.355, 21.9, 0.32, 4.9], "200 to 300": [11.3, 0.338, 16.1, 0.4, 2.1], "300 to 400": [11.7, 0.334, 14.7, 0.4, 3.9], "400 to 500": [11.1, 0.296, 10.8, 0.41, 8.5], "500 to 600": [6.3, 0.188, 3.3, 0.31, 4.6], "600 to 700": [6.4, 0.155, 2.2, 0.24, 6.0], "700 to 800": [6.1, 0.145, 1.6, 0.22, 12.4], "800 to 900": [6.4, 0.139, 1.2, 0.15, 18.9], "900 to 1000": [6.7, 0.169, 1.2, 0.14, 18.8], "1000 to 1100": [4.9, 0.161, 0.6, 0.09, 12.6], "1100 to 1200": [2.2, 0.111, 0.2, 0.05, 4.9], "1200 to 1300": [0.4, 0.044, 0.0, 0.03, 1.1]}}, "dielectric_response": {"method": "Perturbation theory in r²SCAN+rVV10 by our DFT code, on a shifted 2×2×2 mesh, with the ions' part from the harmonic modes at Γ. One soft mode can dominate that part in a cell, so these are medians over every cell.", "known_error": "These weren't themselves checked against measurements. In 356 oxide cells both constants were a median 2% above those of a method in VASP, whose static constant erred by about 25% against measured oxides. That one was 1.6 to 1.8 times too high for five of nine films with much La or Zr, and only 0.4 to 0.6 of the four highest measured constants, those of Nb₂O₅, SrTa₂O₆, LaLuO₃ and a bismuth borate.", "electronic_dielectric_constant": 3.46, "static_dielectric_constant": 11.8, "mean_born_charges_e": {"Ba": 2.68, "N": -2.36, "O": -2.04, "Si": 2.96}}, "run_times": ["r²SCAN+rVV10 relaxation, perturbation theory with a field and Allen–Feldman sums in our DFT code, 6 runs (97 to 103 atoms): 308 to 491 s each on 16 vCPUs (AMD EPYC)."]}